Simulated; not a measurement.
{"formula": "Sr4PtTi3O12", "space_group": "P4/m", "property": "spin–orbit splittings at the band edges", "method": {"name": "r²SCAN with spin–orbit coupling", "program": "dft", "known_error": "In our tests on 11 semiconductors with no atom heavier than tellurium, r²SCAN's split-off energies were typically 5% under the measured ones (in Carrier and Wei, arXiv:cond-mat/0403409), while its gaps are usually too narrow, and its spin splittings have had only one test against measurement (Sakano et al., arXiv:1205.3005)."}, "notes": ["The bands, and so the gap, were made self-consistent with spin–orbit coupling, with no atom moved.", "The crystal has an inversion, which with time reversal keeps every level twofold, so no band's spins are split.", "The remaining notes are on the crystal's structure and ground state.", "In our tests on compounds of Rh, Ir, Pd, Pt or Au with oxygen or a halogen, the gap in r²SCAN was typically 30 to 50% narrower than HSE06's, which may itself be too wide."], "structure": {"cell": {"a": 5.524, "c": 7.861}, "sites": [["Sr", "4i", 0, 0.5, 0.2533], ["Pt", "1a", 0, 0, 0], ["Ti", "1b", 0, 0, 0.5], ["Ti", "1c", 0.5, 0.5, 0], ["Ti", "1d", 0.5, 0.5, 0.5], ["O", "2g", 0, 0, 0.2536], ["O", "2h", 0.5, 0.5, 0.2508], ["O", "4j", 0.2194, 0.2879, 0], ["O", "4k", 0.2347, 0.7345, 0.5]], "relaxed_in": "r²SCAN", "starting_structure": "a guess, made by putting other elements into another crystal's structure, and relaxing or resizing it with learned potentials"}, "values": {"r²SCAN_gap_without_the_coupling_eV": 1.48, "r²SCAN_gap_with_the_coupling_eV": 1.43, "valence_top_at": "A", "conduction_bottom_at": "Γ", "valence_spin_splitting_meV": 0, "valence_spin_splitting_coefficient_α_eV_Å": 0, "conduction_spin_splitting_meV": 0, "conduction_spin_splitting_coefficient_α_eV_Å": 0}, "ground_state": {"method": "r²SCAN", "program": "dft", "energy_above_hull_meV_per_atom": 0, "magnetic_order": "none"}, "notes_on_the_results": {"notes": ["Without the coupling, neither edge is a threefold level that lies clear of the other bands, so no split-off energy is given.", "The remaining notes are on the crystal's structure and ground state.", "The crystal's relaxation began in space group P-1 with 20 atoms in the primitive cell, and ended within 0.03 Å of the higher symmetry of space group P4/m."]}, "run_times": {"this_property": ["r²SCAN+SOC single point with band energies (20 atoms, 36 k-points, with a search for the band edges over many further k-points): 26 s on 16 vCPUs (AMD EPYC)."]}}